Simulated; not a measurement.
{"formula": "Sr3Mg2Cu2As4", "space_group": "P-3m1", "property": "point defect", "of": {"defect": "O on As's site", "site": ["As", "2d", "1/3", "2/3", 0.6113]}, "method": {"name": "HSE06 supercell at one k-point, with the atoms held where r²SCAN left them after a search in PBEsol, and corrected for its size", "program": "VASP 6.6.1, with our DFT code for the band gap and the permittivities, and pydefect 0.10.1 for the correction"}, "notes": ["Charges from +1 to −1 were calculated, in a supercell of 77 atoms whose images lie 11.4 Å apart. There, at one mean-value k-point, away from Γ, VASP relaxed eleven defect structures with PBEsol, and then, with r²SCAN, the best at each charge that the defect held. A relaxation stops, often at its first step in the second functional, once it is predicted to gain under 4 meV more in the first or 8 meV in the second, and that gain is counted. One that runs out of steps may have up to 50 meV left. The size correction (after Kumagai and Oba) uses a static permittivity of 15.8 to 16.1 by axis. Of two sites it is on the one that is lowest at a charge of +1, by 2.11 eV in PBEsol. Its other charges were started only there, and on another site its levels may differ.", "Only the nearest neighbours are listed, so longer bonds may be left out."], "caution": "Some of these results are doubtful; see the notes after them.", "structure": {"cell": {"a": 4.317, "c": 15.979}, "sites": [["Sr", "1a", 0, 0, 0], ["Sr", "2c", 0, 0, 0.265], ["Mg", "2d", "1/3", "2/3", 0.4405], ["Cu", "2d", "1/3", "2/3", 0.867], ["As", "2d", "1/3", "2/3", 0.1325], ["As", "2d", "1/3", "2/3", 0.6113]], "relaxed_in": "r²SCAN", "starting_structure": "a calculated one from the Alexandria database"}, "values": {"host_band_gap_eV": 1.0}, "ground_state": {"method": "r²SCAN", "program": "our DFT code", "energy_above_hull_meV_per_atom": 7, "magnetic_order": "none"}, "notes_on_the_results": {"notes": ["VASP then ran HSE06 on two of the defect's structures and on the perfect cell, with the atoms held. Those are the states that were stable in r²SCAN or might become so, and the hybrid hasn't tested any other charge. The valence-band top is the perfect cell's highest level, moved by r²SCAN's step from its k-point to the true top, and the gap of 1.0 eV is HSE06's by our DFT code.", "As the Fermi level rises through the gap, the defect's charge seems to go from +1 to −1. (+1/−1) isn't settled: at a charge of 0, the search for a trapped electron found only one that has at most a quarter of its orbital on any one atom, and whose depth this method can't give. Whatever that state's energy, the charges +1 and −1 cross 0.79 eV above the valence-band top and 0.21 eV below the conduction-band bottom, so the donor level is at least that deep. The charge of −1 may not be stable at all, since the state at a charge of 0 may lie lower.", "Counting from the valence-band top, the study from r²SCAN's energies, in the same gap, has (+1/−1) unsettled at 0.78 eV. Not all of that study's levels are settled.", "At a charge of +1, it has 4 Mg at 2.05 to 2.11 Å, where As had 4 Mg at 2.63 to 2.73 Å and 3 Sr at 3.18 Å (of which 3 Sr are now 3.94 Å away), and lies 0.8 Å off the site. At a charge of −1, it has 4 Mg at 1.95 to 2.03 Å, where As had 4 Mg at 2.63 to 2.73 Å and 3 Sr at 3.18 Å (of which 3 Sr are now 4.05 Å away), and lies 1.1 Å off the site.", "The remaining notes are on the crystal's structure and ground state.", "At its size, the gap in r²SCAN is typically 20 to 40% too narrow, by our tests, and can be under half the real one."], "on_the_method": {"known_error": "Twenty donors' levels were 0.13 eV from measured ones on average, but the eight deeper than 0.1 eV were 0.3 off and the worst 1.2."}}, "run_times": {"this_property": ["Our DFT code, r²SCAN single point (11 atoms, 54 k-points): 9 s on 4 vCPUs (AMD EPYC).", "Our DFT code, HSE06 single point with band energies, 2 runs (11 atoms, 98 k-points, bands at 1 k-point): 71 to 73 s each on 16 vCPUs (AMD EPYC).", "Our DFT code, r²SCAN single point with band energies (11 atoms, 98 k-points, bands at 4 k-points): 9 s on 4 vCPUs (AMD EPYC).", "Our DFT code, r²SCAN DFPT Γ-point phonons, permittivity and Born charges with their ground state (11 atoms, 98 k-points, 242-point k-mesh for the density and further k-points of its own for the field's response): 2.4 min on 16 vCPUs (AMD EPYC).", "pydefect, finite-size charge corrections, 17 runs: 2 to 5 s each on 4 vCPUs, summing to 48 s.", "Its runs, timed or not, include those on the perfect crystal, and the semilocal search for the defect's structures."]}}